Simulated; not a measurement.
{"formula": "Nd2B5", "space_group": "C2/c", "property": "orbital make-up of the electronic states", "method": {"name": "r²SCAN, with Löwdin's projections of the states", "program": "our DFT code", "known_error": "In our tests on 61 crystals, our DFT code and VASP agreed within 0.05 eV on a centre and 1 point on a share nine times in ten, but another choice of orbitals often changes a share by 10 to 60% of itself, and typically moves a centre by 0.1 eV, or by 0.3 for an early metal's d and 0.7 for a metal's p."}, "notes": ["Our DFT code projects the states on free atoms' orbitals, made orthogonal by Löwdin's method, and our own script averages over energy, so counts and shares are approximate.", "A shell's centre is the mean energy of the middle 80% of its filled states, over all its element's atoms, and its marks are the means around their 10% and 90% points. Its count includes its share of the bonds, so a formally empty shell has one too.", "Energies are from the Fermi level, and states are counted down to −17 eV. A shell may have gaps between its marks, so its centre is a mean and needn't be a level. Weight in a distant band can pull a mark far out, and the centre too.", "Densities of states are of both spins, and are converged to about 5%, except beside narrow peaks and in dips. Those at the Fermi level are averaged over about 0.1 eV, so beside a steep edge they take in its tail.", "The rest of the states lies in shells that aren't named, such as most elements' outer s, or in no orbital, as between the atoms. Most metals' empty p shells aren't projected on, so their neighbours' counts and shares take in part of that weight.", "The d shell of Nd is wide enough to take in part of the neighbours' states, so its weight in the filled states and at the Fermi level can be too high.", "The remaining notes are on the crystal's structure and ground state.", "Nd is calculated as trivalent, with its 4f electrons held in the core, so their moment and levels are left out. Its PAW file is pslibrary's, regenerated with an added f projector that was set by agreement with VASP."], "caution": "The crystal's structure or ground state is in some doubt; see the notes after the results.", "values": {"filled_shells": {"Nd 5d": {"electrons_per_atom": 2.0, "centre_eV": -2.85, "lower_mark_eV": -8.5, "upper_mark_eV": -0.4}, "B 2p": {"electrons_per_atom": 2.4, "centre_eV": -4.5, "lower_mark_eV": -9.7, "upper_mark_eV": -1.5}}, "states_at_the_fermi_level_per_eV_per_atom": 0.25, "mean_states_per_eV_per_atom_in_ranges_from_the_fermi_level": {"−1.5 to 0 eV": 0.28, "−0.3 to 0 eV": 0.24, "0 to 0.3 eV": 0.22, "0 to 1.5 eV": 0.22}, "shares_at_the_fermi_level_percent": {"Nd 5d": 61, "B 2p": 28, "the rest": 11}, "states_at_the_fermi_level_per_eV_per_atom_of_its_element": {"Nd 5d": 0.54, "B 2p": 0.1}}, "structure": {"cell": {"a": 15.202, "b": 7.292, "c": 7.33, "beta": 109.47}, "sites": [["Nd", "8f", 0.1183, 0.0627, 0.2217], ["Nd", "8f", 0.1185, 0.4284, 0.5964], ["B", "8f", 0.0429, 0.2447, 0.8507], ["B", "8f", 0.1601, 0.2494, 0.9383], ["B", "8f", 0.2488, 0.2896, 0.1701], ["B", "8f", 0.2493, 0.3424, 0.4072], ["B", "8f", 0.2497, 0.4212, 0.9601]], "relaxed_in": "r²SCAN", "starting_structure": "a calculated one from the Materials Project"}, "ground_state": {"method": "r²SCAN", "program": "our DFT code", "energy_above_hull_meV_per_atom": 0, "magnetic_order_without_4f_moments": "ferromagnetic", "kind_of_order_is_decided_in_this_method": false}, "notes_on_the_results": {"notes": ["Within 1.5 eV of the Fermi level the density of states, per eV and atom and averaged over about 0.1 eV, is highest (0.37) at −1.35 eV. Within 1.5 eV of the Fermi level it is lowest (0.19) at +0.70 eV.", "The remaining notes are on the crystal's structure and ground state.", "Learned potentials relaxed some other structures of this formula and put them higher, and DFT didn't calculate them, so one may still be lower.", "DFT often gives a metal weak moments, outside its 4f shells, that the real one lacks, so this one's may not be real."]}, "run_times": {"this_property": ["Our DFT code, r²SCAN single point with density of states, 2 runs (28 atoms, 180 k-points, 10×10×10 k-mesh for the density of states, spin-polarised): 4.2 to 5.2 min each on 16 vCPUs (AMD EPYC)."]}}